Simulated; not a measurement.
{"formula": "Na2AuSb", "space_group": "Cmcm", "property": "point defect", "of": {"defect": "interstitial Sb"}, "method": {"name": "HSE06 supercell at one k-point, with the atoms held where r²SCAN+rVV10 left them after a search in PBEsol, and corrected for its size", "program": "VASP 6.6.1, with our DFT code for the band gap and the permittivities, and pydefect 0.10.1 for the correction"}, "notes": ["Charges from +3 to −3 were calculated, in a supercell of 48 atoms whose images lie 10.9 Å apart. There, at one mean-value k-point, away from Γ, VASP relaxed 24 defect structures with PBEsol, and then, with r²SCAN+rVV10, the best at each charge that the defect held. A relaxation stops, often at its first step in the second functional, once it is predicted to gain under 4 meV more in the first or 8 meV in the second, and that gain is counted. One that runs out of steps may have up to 50 meV left. The size correction (after Kumagai and Oba) uses a static permittivity of 11 to 29 by axis.", "Only its likeliest places were calculated, so a lower one may have been missed. Only the nearest neighbours are listed, so longer bonds may be left out.", "The remaining notes are on the crystal's structure and ground state.", "Without spin–orbit coupling, a narrow gap in r²SCAN+rVV10 of a compound of Sb, Te, Hg or Tl can be too wide as well as too narrow.", "With spin–orbit coupling a gap in r²SCAN+rVV10 is usually too narrow, so it needn't be nearer the real one than the gap without."], "caution": "Some of these results are doubtful; see the notes after them.", "values": {"host_band_gap_eV": 0.67, "stable_charges": [1, 0], "further_charges_may_be_stable": true, "transition_levels": [{"charges": "+1/0", "above_valence_band_eV": null, "below_conduction_band_eV": null}]}, "structure": {"cell": {"a": 9.181, "b": 7.519, "c": 5.82}, "sites": [["Na", "8g", 0.1784, 0.3365, 0.25], ["Au", "4a", 0, 0, 0], ["Sb", "4c", 0, 0.7019, 0.25]], "relaxed_in": "r²SCAN+rVV10", "starting_structure": "a measured one from the Crystallography Open Database"}, "ground_state": {"method": "r²SCAN+rVV10", "program": "our DFT code", "energy_above_hull_meV_per_atom": 0, "magnetic_order": "none"}, "notes_on_the_results": {"notes": ["VASP then ran HSE06 on five of the defect's structures and on the perfect cell, with the atoms held. Those are the states that were stable in r²SCAN or might become so, and the hybrid hasn't tested any other charge. The valence-band top is the perfect cell's highest level, moved by r²SCAN's step from its k-point to the true top, and the gap of 0.7 eV is HSE06's by our DFT code. These values leave out spin–orbit coupling, which narrows the ground state's gap by 0.15 eV.", "As the Fermi level rises through the gap, the defect's charge goes from +1 to 0. (+1/0) isn't settled: at a charge of 0, not every starting structure settled in the search for a distortion that traps its electron. It isn't known whether the defect can turn negative.", "Counting from the valence-band top, the study from r²SCAN+rVV10's energies, in the same gap, has (+1/0) at 0.61 eV.", "At a charge of +1, it has 5 Na at 2.91 to 3.50 Å, 1 Au at 2.91 Å and 3 Sb at 2.91 to 3.53 Å, and one Na atom has moved 1.8 Å away from it.", "At a charge of +3 and +2 at least one starting structure didn't settle, or rearranged the whole cell, and is left out.", "These further numbers aren't settled. By HSE06's own states, at +3, +2, +1, 0 and −1, (+1/0) lies 0.02 eV inside the conduction band."], "on_the_method": {"known_error": "This sort of defect wasn't checked systematically, but donors' levels deeper than 0.1 eV were 0.3 eV from measured ones on average, and anion vacancies' 0.5 eV."}}, "run_times": {"this_property": ["Our DFT code, r²SCAN single point, 2 runs (8 atoms): 9 s (48 k-points) and 17 s (192 k-points) on 4 vCPUs (Intel Xeon).", "Our DFT code, r²SCAN single point with band energies, 2 runs (8 atoms, 120 k-points): 19 s (bands at 64 k-points) and 23 s (bands at 118 k-points) on 4 vCPUs (AMD EPYC).", "Our DFT code, HSE06 single point with band energies (8 atoms, 105 k-points, bands at 7 k-points): 1.9 min on 16 vCPUs (AMD EPYC).", "Our DFT code, r²SCAN single point with band energies (8 atoms, 108 k-points, bands at 4 k-points): 11 s on 4 vCPUs (AMD EPYC).", "Our DFT code, r²SCAN DFPT Γ-point phonons, permittivity and Born charges with their ground state (8 atoms, 192 k-points, 1,200-point k-mesh for the density and further k-points of its own for the field's response): 1.8 min on 16 vCPUs (AMD EPYC).", "pydefect, finite-size charge corrections, 31 runs: 2 to 4 s each on 4 vCPUs (Intel Xeon), summing to 83 s.", "Its runs, timed or not, include those on the perfect crystal, and the semilocal search for the defect's structures."]}}